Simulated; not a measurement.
{"formula": "LiGaS2", "space_group": "Pna2_1", "property": "band gap under pressure", "method": {"name": "r²SCAN, from cells of slightly less and more volume with the shape and atoms relaxed, at 0 K", "program": "dft", "known_error": "In our tests of r²SCAN on nine mostly stiff crystals without moments, the gap's dE/d ln V was on average 1.0 eV from the measured one and its dE/dP 7 meV per GPa, though a soft crystal's error per GPa can be many times that."}, "notes": ["The remaining notes are on the crystal's structure and ground state.", "The gap in r²SCAN is typically 20 to 30% too narrow, by our tests."], "structure": {"cell": {"a": 6.532, "b": 7.87, "c": 6.244}, "sites": [["Li", "4a", 0.0854, 0.1224, 0], ["Ga", "4a", 0.0734, 0.626, 0.0037], ["S", "4a", 0.0663, 0.6163, 0.3699], ["S", "4a", 0.0944, 0.1363, 0.3892]], "relaxed_in": "r²SCAN", "starting_structure": "a measured one from the Crystallography Open Database"}, "values": {"gap_slope_with_pressure_meV_per_GPa": 81.2, "gap_slope_with_log_volume_eV": -3.83, "least_direct_gap_slope_with_log_volume_eV": -3.83, "hydrostatic_bulk_modulus_GPa": 47.2}, "ground_state": {"method": "r²SCAN", "program": "dft", "energy_above_hull_meV_per_atom": 0, "band_gap_eV": 3.66, "magnetic_order": "none"}, "notes_on_the_results": {"notes": ["With 2% less and more volume (steps of 0.02 in ln V), and the shape and atoms relaxed, the pressure changes by +0.99 and −0.90 GPa, which is a bulk modulus of 47.2 GPa. Each 1% of volume changes a by 0.29%, b by 0.40% and c by 0.31%.", "The r²SCAN gap changes by +77 meV when squeezed and by −76 meV when stretched, so dE/d ln V is −3.83 eV and dE/dP is 81.2 meV per GPa.", "The gap stays direct, so the least direct gap has nearly the same slope."]}, "run_times": {"this_property": ["r²SCAN relaxation in a fixed cell, 6 runs (16 atoms, 120 k-points): from 12 s (2 steps) to 23 s (4 steps) on 16 vCPUs (AMD EPYC), summing to 1.7 min.", "r²SCAN single point with band energies, 3 runs (16 atoms, 36 k-points, bands at 47 k-points): 10 to 12 s each on 16 vCPUs (AMD EPYC), summing to 34 s.", "Together these used 36 vCPU-minutes."]}}